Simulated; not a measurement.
{"material": "amorphous La₀.₆Al₀.₄O₁.₅ on InGaSb₂", "family": "amorphous insulators on silicon, germanium and other cubic channels", "design": {"channel": "InGaSb2", "host": "La", "guest": "Al", "share": 0.4, "nitrogen": 0}, "what": "one periodic stack of amorphous La₀.₆Al₀.₄O₁.₅ and InGaSb₂(001), with two interfaces", "formula": "Al26Ga24In24La40O111Sb40", "method": "A stack is periodic, with two abrupt interfaces on InGaSb₂(001), and has no native oxide, interlayer, hydrogen or fixed charge. Both of the channel's faces end in Ga and In. The insulator has just enough extra anions to take the electrons of the faces' cut bonds. The channel is an unstrained, ordered cell of eight atoms, and not a random alloy. The insulator was melted and quenched between the faces by the learned potential PET-MAD, with every mass set to 25 u, under restraints that keep the channel whole, its back bonds free of anions, the anions apart and the film unpolarised. Then r²SCAN relaxed it for up to about eight steps at one k-point, with the channel's inner planes held, and lined up the two sides by the potentials at their atoms. The insulator's edges are medians over 6 cells of the glass alone, which PET-MAD quenched and r²SCAN relaxed. They are from PBE0 with 1/ε∞ of exact exchange, in one snapshot of PET-MAD's zero-point and 300 K vibrations. The channel's edges are HSE06's at r²SCAN's lattice, with the valence edge raised as spin–orbit coupling raises r²SCAN's. The code is our DFT code, but for the channel's lattice and spin–orbit shift and the glass's ε∞, which are VASP's.", "check_against_measurements": {"summary": "This method failed its check, against internal photoemission from one group on 12 channels and photoemission from seven groups on silicon. Between channels, a change in the insulator's conduction edge over the channel's valence edge was 0.68 eV off (root mean square), where 0.5 was allowed and predicting no change gives 0.70. A change of insulator was 0.69 eV off for electrons, against 0.64, and 0.87 for holes, against 0.92. Without silica, both were about twice as far off as predicting no change. Against internal photoemission, the conduction edges of insulators other than silica lay 0.5 eV too low on silicon, on average, and 0.5 eV too high on germanium. Barriers for holes were 0.7 eV too high on average, and Al₂O₃'s and HfO₂'s on silicon 0.9 to 2.3 eV too high. Nine of the alloy channels weren't compared, SiGe among them. The channel's gap, which the barrier for electrons subtracts, is unchecked, as are the density, the permittivity and the bonds.", "properties": {}}, "caveats": ["The potential feels no long-range field, and it sets where the ions near the interface end up, and so the interface's dipole. Melting eight pairs again in r²SCAN moved their mean barriers by up to 0.7 eV, and the standard errors leave that out.", "A stack has a gap if r²SCAN gives it over 0.3 eV at its one k-point. The others are averaged in, and the mean is unsound if they are the majority.", "By our own rule, a cell is partly crystallised if its cations' strongest Bragg peak is over half a perfect crystal's. Glassy ones have 0.15 to 0.4 of it, and some lie between.", "The hybrid's gaps of these glasses can miss those of real films by about 2 eV either way. Silica's is 9.9 eV against a measured 8.9 (Afanas'ev and Stesmans, 2000)."], "caution": "Some of these results are doubtful; see the notes after them.", "this_stack": {"electron_barrier_ev": 2.924, "hole_barrier_ev": 2.924, "r2scan_gap_at_one_k_point_ev": 0.609}, "mean_of_all_stacks": {"electron_barrier_ev": 2.95, "hole_barrier_ev": 2.897, "percent_with_a_gap": 100.0}, "partly_crystallised": false, "strongest_bragg_peak_of_the_cations": 0.196, "mean_atom_of_the_channel_faces": {"bonds_to_insulator_anions": 2.125, "bonds_to_insulator_cations": 0.25, "bonds_along_the_face": 0.0, "share_with_under_four_bonds": 0.0}, "largest_force_left_ev_angstrom": 0.279, "quench_ps": 13.8, "structure_from_learned_potential": {"lattice_angstrom": [[12.697, 0.0, 0.0], [0.0, 12.697, 0.0], [0.0, 0.0, 34.303]], "sites_fractional": [["Ga", 0.9819, 0.9253, 0.4715], ["In", 0.2671, 0.2454, 0.4661], ["Ga", 0.035, 0.5353, 0.4713], ["In", 0.2481, 0.7505, 0.4487], ["Ga", 0.5343, 0.0122, 0.4601], ["In", 0.7163, 0.2387, 0.4467], ["Ga", 0.4376, 0.4629, 0.4632], ["In", 0.7603, 0.7782, 0.4658], ["Sb", 0.1133, 0.3713, 0.4231], ["Sb", 0.3959, 0.1253, 0.4171], ["Sb", 0.1048, 0.8817, 0.412], ["Sb", 0.3864, 0.6182, 0.413], ["Sb", 0.5873, 0.3844, 0.4134], ["Sb", 0.8875, 0.1213, 0.4179], ["Sb", 0.6242, 0.8737, 0.4131], ["Sb", 0.8869, 0.6283, 0.4245], ["Ga", 0.996, 0.2514, 0.3721], ["In", 0.2554, 0.0098, 0.3703], ["Ga", 0.993, 0.7442, 0.3699], ["In", 0.2416, 0.4907, 0.3712], ["Ga", 0.4964, 0.247, 0.3671], ["In", 0.756, 0.0053, 0.3694], ["Ga", 0.5032, 0.7513, 0.3688], ["In", 0.7509, 0.503, 0.373], ["Sb", 0.1164, 0.125, 0.3239], ["Sb", 0.3836, 0.375, 0.3239], ["Sb", 0.1164, 0.625, 0.3239], ["Sb", 0.3836, 0.875, 0.3239], ["Sb", 0.6164, 0.125, 0.3239], ["Sb", 0.8836, 0.375, 0.3239], ["Sb", 0.6164, 0.625, 0.3239], ["Sb", 0.8836, 0.875, 0.3239], ["Ga", 0.0, 0.0, 0.2776], ["In", 0.25, 0.25, 0.2776], ["Ga", 0.0, 0.5, 0.2776], ["In", 0.25, 0.75, 0.2776], ["Ga", 0.5, 0.0, 0.2776], ["In", 0.75, 0.25, 0.2776], ["Ga", 0.5, 0.5, 0.2776], ["In", 0.75, 0.75, 0.2776], ["Sb", 0.1164, 0.375, 0.2313], ["Sb", 0.3836, 0.125, 0.2313], ["Sb", 0.1164, 0.875, 0.2313], ["Sb", 0.3836, 0.625, 0.2313], ["Sb", 0.6164, 0.375, 0.2313], ["Sb", 0.8836, 0.125, 0.2313], ["Sb", 0.6164, 0.875, 0.2313], ["Sb", 0.8836, 0.625, 0.2313], ["Ga", 0.0, 0.25, 0.1851], ["In", 0.25, 0.0, 0.1851], ["Ga", 0.0, 0.75, 0.1851], ["In", 0.25, 0.5, 0.1851], ["Ga", 0.5, 0.25, 0.1851], ["In", 0.75, 0.0, 0.1851], ["Ga", 0.5, 0.75, 0.1851], ["In", 0.75, 0.5, 0.1851], ["Sb", 0.1164, 0.125, 0.1388], ["Sb", 0.3836, 0.375, 0.1388], ["Sb", 0.1164, 0.625, 0.1388], ["Sb", 0.3836, 0.875, 0.1388], ["Sb", 0.6164, 0.125, 0.1388], ["Sb", 0.8836, 0.375, 0.1388], ["Sb", 0.6164, 0.625, 0.1388], ["Sb", 0.8836, 0.875, 0.1388], ["Ga", 0.0045, 0.9942, 0.0917], ["In", 0.2661, 0.2349, 0.0928], ["Ga", 0.0077, 0.4919, 0.0944], ["In", 0.2503, 0.7504, 0.0931], ["Ga", 0.4974, 0.9987, 0.0915], ["In", 0.7635, 0.2368, 0.0902], ["Ga", 0.5112, 0.4851, 0.0922], ["In", 0.7475, 0.7563, 0.0923], ["Sb", 0.1276, 0.3655, 0.0518], ["Sb", 0.4133, 0.1396, 0.0425], ["Sb", 0.1369, 0.885, 0.0434], ["Sb", 0.3853, 0.6111, 0.0539], ["Sb", 0.6417, 0.3714, 0.0402], ["Sb", 0.8829, 0.1001, 0.0437], ["Sb", 0.6255, 0.8895, 0.0458], ["Sb", 0.9024, 0.6329, 0.0522], ["Ga", 0.0295, 0.2149, 0.0107], ["In", 0.2561, 0.0452, 0.9979], ["Ga", 0.0399, 0.7271, 0.0068], ["In", 0.2493, 0.5013, 0.0055], ["Ga", 0.6264, 0.3187, 0.9636], ["In", 0.6847, 0.0734, 0.9905], ["Ga", 0.5245, 0.7281, 0.018], ["In", 0.7594, 0.5381, 0.0042], ["Al", 0.1254, 0.6704, 0.9408], ["O", 0.3228, 0.9854, 0.8494], ["O", 0.3396, 0.8099, 0.5878], ["O", 0.8236, 0.1634, 0.7524], ["La", 0.5931, 0.3782, 0.8188], ["Al", 0.3767, 0.7591, 0.9318], ["O", 0.4417, 0.6839, 0.895], ["Al", 0.0008, 0.1468, 0.8388], ["La", 0.804, 0.2841, 0.7038], ["O", 0.3328, 0.5926, 0.5766], ["O", 0.1333, 0.615, 0.9882], ["O", 0.9985, 0.8228, 0.7567], ["La", 0.208, 0.0031, 0.7937], ["O", 0.094, 0.1474, 0.8779], ["Al", 0.4574, 0.8424, 0.6124], ["O", 0.7841, 0.5719, 0.944], ["Al", 0.217, 0.2003, 0.8638], ["O", 0.2378, 0.8201, 0.794], ["O", 0.9461, 0.6004, 0.76], ["Al", 0.8334, 0.0463, 0.8986], ["O", 0.3826, 0.9875, 0.7564], ["O", 0.6559, 0.2222, 0.561], ["O", 0.5587, 0.7833, 0.5848], ["O", 0.1349, 0.0369, 0.7307], ["La", 0.5673, 0.8829, 0.8804], ["La", 0.5168, 0.6794, 0.5336], ["O", 0.4767, 0.8079, 0.6611], ["Al", 0.0116, 0.943, 0.5487], ["O", 0.1699, 0.2697, 0.6855], ["La", 0.9739, 0.7423, 0.6221], ["La", 0.6331, 0.3994, 0.5348], ["O", 0.9612, 0.7059, 0.687], ["Al", 0.0396, 0.5955, 0.8586], ["O", 0.6191, 0.1234, 0.4816], ["La", 0.2159, 0.4931, 0.5376], ["La", 0.6791, 0.8494, 0.7877], ["O", 0.1093, 0.924, 0.8672], ["O", 0.576, 0.897, 0.7348], ["La", 0.7195, 0.861, 0.5676], ["Al", 0.2297, 0.6561, 0.6795], ["La", 0.8411, 0.7383, 0.9091], ["La", 0.8296, 0.1311, 0.5207], ["O", 0.1601, 0.3968, 0.5902], ["O", 0.9337, 0.3394, 0.8981], ["O", 0.6717, 0.9769, 0.6314], ["O", 0.683, 0.7377, 0.5165], ["La", 0.2761, 0.4133, 0.817], ["O", 0.9037, 0.1188, 0.9336], ["O", 0.4627, 0.9773, 0.603], ["O", 0.7737, 0.4777, 0.6854], ["O", 0.3119, 0.5983, 0.8007], ["La", 0.1537, 0.8942, 0.6911], ["La", 0.6865, 0.8357, 0.6787], ["La", 0.4024, 0.7963, 0.7592], ["Al", 0.125, 0.1102, 0.5266], ["O", 0.7983, 0.7707, 0.8394], ["O", 0.6556, 0.567, 0.8656], ["Al", 0.5937, 0.1402, 0.9], ["Al", 0.4436, 0.2269, 0.5813], ["La", 0.457, 0.4919, 0.6163], ["La", 0.7385, 0.5667, 0.6227], ["O", 0.2384, 0.003, 0.646], ["O", 0.2051, 0.3771, 0.7585], ["O", 0.8456, 0.9105, 0.4857], ["Al", 0.7498, 0.2567, 0.5979], ["O", 0.0348, 0.9488, 0.6408], ["O", 0.3272, 0.3936, 0.4879], ["La", 0.0996, 0.3906, 0.9239], ["O", 0.8709, 0.2018, 0.5799], ["O", 0.6756, 0.7785, 0.9182], ["O", 0.0884, 0.5753, 0.9064], ["La", 0.2416, 0.8122, 0.8623], ["O", 0.4919, 0.0492, 0.8923], ["La", 0.9522, 0.4191, 0.7988], ["O", 0.0184, 0.2616, 0.8117], ["O", 0.5022, 0.1768, 0.6238], ["La", 0.3446, 0.1453, 0.6636], ["O", 0.5462, 0.217, 0.939], ["Al", 0.501, 0.2526, 0.7463], ["O", 0.6009, 0.2137, 0.8554], ["Al", 0.5951, 0.1174, 0.5341], ["O", 0.7478, 0.2067, 0.6453], ["La", 0.7805, 0.4438, 0.8942], ["La", 0.4015, 0.3411, 0.9143], ["O", 0.6277, 0.6358, 0.0013], ["O", 0.0384, 0.8375, 0.5174], ["O", 0.5689, 0.4302, 0.936], ["O", 0.3082, 0.2211, 0.596], ["O", 0.0335, 0.4818, 0.5211], ["O", 0.11, 0.2356, 0.544], ["O", 0.964, 0.361, 0.7341], ["Al", 0.256, 0.7023, 0.5959], ["O", 0.9032, 0.9322, 0.5776], ["O", 0.5521, 0.1249, 0.7581], ["O", 0.9786, 0.353, 0.6465], ["O", 0.4633, 0.4311, 0.6797], ["O", 0.3926, 0.8811, 0.9092], ["Al", 0.9144, 0.7247, 0.7357], ["O", 0.0087, 0.0427, 0.5099], ["O", 0.1296, 0.0086, 0.5668], ["O", 0.5221, 0.5198, 0.4999], ["Al", 0.5512, 0.0484, 0.6338], ["O", 0.1155, 0.123, 0.9838], ["O", 0.1763, 0.7248, 0.6395], ["La", 0.0679, 0.0092, 0.9264], ["O", 0.2608, 0.8097, 0.5056], ["La", 0.3529, 0.9732, 0.5416], ["La", 0.4482, 0.1109, 0.8219], ["Al", 0.179, 0.2605, 0.5876], ["La", 0.7326, 0.1218, 0.8071], ["O", 0.5991, 0.5503, 0.5746], ["O", 0.1439, 0.6873, 0.5648], ["O", 0.7759, 0.7401, 0.7414], ["La", 0.2905, 0.409, 0.7018], ["O", 0.0178, 0.7566, 0.953], ["O", 0.7788, 0.4122, 0.8214], ["O", 0.478, 0.3572, 0.5711], ["O", 0.7613, 0.3016, 0.9436], ["O", 0.9312, 0.5627, 0.617], ["La", 0.1056, 0.2289, 0.7511], ["O", 0.2415, 0.7322, 0.9279], ["La", 0.957, 0.8795, 0.8294], ["O", 0.332, 0.1668, 0.8896], ["Al", 0.1274, 0.033, 0.6188], ["Al", 0.1428, 0.7463, 0.5196], ["O", 0.9024, 0.5724, 0.8612], ["O", 0.2534, 0.0118, 0.9379], ["La", 0.9276, 0.0161, 0.7378], ["O", 0.0716, 0.7199, 0.8399], ["O", 0.8733, 0.1089, 0.8544], ["Al", 0.4681, 0.678, 0.6761], ["O", 0.775, 0.2945, 0.4992], ["O", 0.9862, 0.3023, 0.9705], ["O", 0.2406, 0.1044, 0.5007], ["O", 0.1001, 0.51, 0.8248], ["O", 0.8266, 0.9439, 0.6888], ["La", 0.5858, 0.6172, 0.9346], ["O", 0.5157, 0.7847, 0.817], ["O", 0.4962, 0.0436, 0.6818], ["O", 0.3908, 0.2476, 0.7157], ["O", 0.351, 0.6154, 0.6598], ["La", 0.9729, 0.5071, 0.6886], ["O", 0.765, 0.3946, 0.5893], ["O", 0.4828, 0.9389, 0.5014], ["La", 0.1442, 0.6626, 0.7753], ["La", 0.601, 0.5057, 0.7175], ["O", 0.8168, 0.9646, 0.7896], ["O", 0.1045, 0.1727, 0.6199], ["O", 0.6171, 0.3313, 0.7441], ["O", 0.8957, 0.922, 0.8983], ["O", 0.6929, 0.0256, 0.5455], ["O", 0.1412, 0.6417, 0.4835], ["O", 0.4481, 0.2908, 0.7926], ["O", 0.6981, 0.05, 0.9048], ["O", 0.0282, 0.0498, 0.8023], ["O", 0.2452, 0.7476, 0.7177], ["O", 0.4356, 0.4335, 0.8568], ["O", 0.4615, 0.1359, 0.543], ["O", 0.6054, 0.9935, 0.8235], ["O", 0.1593, 0.5514, 0.6996], ["Al", 0.3536, 0.022, 0.9005], ["Al", 0.0497, 0.2421, 0.6611], ["La", 0.9611, 0.398, 0.5807], ["O", 0.5793, 0.6107, 0.6566], ["La", 0.769, 0.6064, 0.8101], ["La", 0.8556, 0.0504, 0.6354], ["O", 0.4548, 0.7344, 0.9711], ["O", 0.6056, 0.5435, 0.7864], ["O", 0.9604, 0.1576, 0.6852], ["O", 0.2188, 0.3366, 0.8767], ["Al", 0.5039, 0.0157, 0.7314], ["O", 0.4846, 0.6615, 0.7259], ["Al", 0.8914, 0.2559, 0.9373], ["O", 0.2711, 0.4215, 0.9536], ["O", 0.787, 0.7524, 0.623], ["O", 0.2411, 0.1841, 0.8132], ["La", 0.4777, 0.6126, 0.8347]]}, "structure_after_r2scan": {"lattice_angstrom": [[12.697, 0.0, 0.0], [0.0, 12.697, 0.0], [0.0, 0.0, 34.303]], "sites_fractional": [["Ga", 0.9804, 0.9275, 0.4704], ["In", 0.2666, 0.2461, 0.4654], ["Ga", 0.0331, 0.5333, 0.4722], ["In", 0.246, 0.7473, 0.4512], ["Ga", 0.5285, 0.0129, 0.4601], ["In", 0.7135, 0.239, 0.4489], ["Ga", 0.4382, 0.4638, 0.462], ["In", 0.7582, 0.7804, 0.4656], ["Sb", 0.1113, 0.3701, 0.4235], ["Sb", 0.393, 0.1262, 0.4162], ["Sb", 0.1057, 0.8766, 0.4127], ["Sb", 0.3839, 0.6206, 0.413], ["Sb", 0.587, 0.3813, 0.4127], ["Sb", 0.8842, 0.1253, 0.418], ["Sb", 0.6206, 0.8748, 0.4131], ["Sb", 0.8852, 0.6283, 0.4252], ["Ga", 0.995, 0.2512, 0.3718], ["In", 0.2528, 0.0069, 0.3708], ["Ga", 0.9917, 0.7425, 0.3701], ["In", 0.2398, 0.4898, 0.3716], ["Ga", 0.4953, 0.2457, 0.3664], ["In", 0.7554, 0.0047, 0.3698], ["Ga", 0.5026, 0.7512, 0.3687], ["In", 0.7506, 0.5026, 0.3737], ["Sb", 0.1164, 0.125, 0.3239], ["Sb", 0.3836, 0.375, 0.3239], ["Sb", 0.1164, 0.625, 0.3239], ["Sb", 0.3836, 0.875, 0.3239], ["Sb", 0.6164, 0.125, 0.3239], ["Sb", 0.8836, 0.375, 0.3239], ["Sb", 0.6164, 0.625, 0.3239], ["Sb", 0.8836, 0.875, 0.3239], ["Ga", 0.0, 0.0, 0.2776], ["In", 0.25, 0.25, 0.2776], ["Ga", 0.0, 0.5, 0.2776], ["In", 0.25, 0.75, 0.2776], ["Ga", 0.5, 0.0, 0.2776], ["In", 0.75, 0.25, 0.2776], ["Ga", 0.5, 0.5, 0.2776], ["In", 0.75, 0.75, 0.2776], ["Sb", 0.1164, 0.375, 0.2313], ["Sb", 0.3836, 0.125, 0.2313], ["Sb", 0.1164, 0.875, 0.2313], ["Sb", 0.3836, 0.625, 0.2313], ["Sb", 0.6164, 0.375, 0.2313], ["Sb", 0.8836, 0.125, 0.2313], ["Sb", 0.6164, 0.875, 0.2313], ["Sb", 0.8836, 0.625, 0.2313], ["Ga", 0.0, 0.25, 0.1851], ["In", 0.25, 0.0, 0.1851], ["Ga", 0.0, 0.75, 0.1851], ["In", 0.25, 0.5, 0.1851], ["Ga", 0.5, 0.25, 0.1851], ["In", 0.75, 0.0, 0.1851], ["Ga", 0.5, 0.75, 0.1851], ["In", 0.75, 0.5, 0.1851], ["Sb", 0.1164, 0.125, 0.1388], ["Sb", 0.3836, 0.375, 0.1388], ["Sb", 0.1164, 0.625, 0.1388], ["Sb", 0.3836, 0.875, 0.1388], ["Sb", 0.6164, 0.125, 0.1388], ["Sb", 0.8836, 0.375, 0.1388], ["Sb", 0.6164, 0.625, 0.1388], ["Sb", 0.8836, 0.875, 0.1388], ["Ga", 0.9994, 0.9937, 0.09], ["In", 0.2633, 0.238, 0.093], ["Ga", 0.0044, 0.4952, 0.0949], ["In", 0.2472, 0.7537, 0.0937], ["Ga", 0.4931, 0.0067, 0.0908], ["In", 0.7542, 0.2462, 0.0912], ["Ga", 0.5078, 0.4893, 0.093], ["In", 0.746, 0.7614, 0.0903], ["Sb", 0.1252, 0.3703, 0.0527], ["Sb", 0.4127, 0.1496, 0.0419], ["Sb", 0.1361, 0.8884, 0.0432], ["Sb", 0.381, 0.613, 0.0546], ["Sb", 0.6381, 0.3813, 0.042], ["Sb", 0.8728, 0.1164, 0.0412], ["Sb", 0.6141, 0.8951, 0.0412], ["Sb", 0.9018, 0.6359, 0.0515], ["Ga", 0.0331, 0.2217, 0.0105], ["In", 0.2558, 0.0482, 0.9999], ["Ga", 0.039, 0.7319, 0.0072], ["In", 0.2452, 0.5048, 0.0051], ["Ga", 0.6347, 0.3186, 0.968], ["In", 0.6934, 0.0667, 0.9833], ["Ga", 0.5198, 0.7232, 0.0162], ["In", 0.7588, 0.542, 0.0036], ["Al", 0.1207, 0.6744, 0.941], ["O", 0.3293, 0.9842, 0.8512], ["O", 0.3336, 0.8111, 0.5894], ["O", 0.823, 0.1695, 0.7544], ["La", 0.5923, 0.379, 0.8207], ["Al", 0.3726, 0.7564, 0.9317], ["O", 0.4407, 0.6911, 0.8927], ["Al", 0.9998, 0.1495, 0.8407], ["La", 0.7993, 0.2862, 0.7036], ["O", 0.3238, 0.5934, 0.5764], ["O", 0.1317, 0.6209, 0.9885], ["O", 0.997, 0.8269, 0.7566], ["La", 0.2078, 0.005, 0.7932], ["O", 0.0948, 0.1483, 0.8794], ["Al", 0.4518, 0.8441, 0.6136], ["O", 0.7787, 0.5717, 0.9431], ["Al", 0.2192, 0.1975, 0.8654], ["O", 0.2396, 0.8209, 0.7941], ["O", 0.9462, 0.6029, 0.7601], ["Al", 0.8385, 0.0474, 0.9012], ["O", 0.3857, 0.9944, 0.7585], ["O", 0.6497, 0.2203, 0.5625], ["O", 0.5513, 0.7866, 0.5845], ["O", 0.1274, 0.0328, 0.7318], ["La", 0.5559, 0.874, 0.8799], ["La", 0.5145, 0.6804, 0.5331], ["O", 0.4777, 0.8108, 0.6621], ["Al", 0.0082, 0.9485, 0.548], ["O", 0.1673, 0.2632, 0.685], ["La", 0.9772, 0.7355, 0.6205], ["La", 0.6263, 0.3978, 0.5361], ["O", 0.9659, 0.7103, 0.6876], ["Al", 0.0372, 0.5975, 0.8584], ["O", 0.6104, 0.1265, 0.4812], ["La", 0.2157, 0.4859, 0.5381], ["La", 0.6794, 0.8544, 0.7889], ["O", 0.111, 0.924, 0.8685], ["O", 0.5778, 0.9019, 0.7358], ["La", 0.7144, 0.8623, 0.5684], ["Al", 0.2298, 0.6569, 0.6801], ["La", 0.8368, 0.7378, 0.9092], ["La", 0.8259, 0.1235, 0.5229], ["O", 0.1589, 0.3918, 0.591], ["O", 0.9337, 0.3371, 0.8977], ["O", 0.6685, 0.9771, 0.6313], ["O", 0.6806, 0.7409, 0.5164], ["La", 0.2744, 0.407, 0.8162], ["O", 0.9073, 0.12, 0.9366], ["O", 0.4558, 0.9795, 0.6053], ["O", 0.7715, 0.4777, 0.6863], ["O", 0.3077, 0.5915, 0.7998], ["La", 0.13, 0.8866, 0.6922], ["La", 0.6866, 0.8366, 0.6795], ["La", 0.4014, 0.8043, 0.7567], ["Al", 0.1249, 0.111, 0.5249], ["O", 0.7967, 0.7715, 0.8398], ["O", 0.6518, 0.5619, 0.8659], ["Al", 0.5991, 0.134, 0.9054], ["Al", 0.4372, 0.2248, 0.5828], ["La", 0.4533, 0.4956, 0.6166], ["La", 0.7367, 0.5668, 0.6231], ["O", 0.226, 0.9984, 0.649], ["O", 0.1994, 0.3726, 0.7582], ["O", 0.8429, 0.9146, 0.4822], ["Al", 0.745, 0.2575, 0.5982], ["O", 0.027, 0.939, 0.6348], ["O", 0.327, 0.394, 0.4866], ["La", 0.0994, 0.3962, 0.921], ["O", 0.8665, 0.2051, 0.5803], ["O", 0.6688, 0.773, 0.9173], ["O", 0.081, 0.5806, 0.9069], ["La", 0.2429, 0.8121, 0.8617], ["O", 0.4957, 0.0471, 0.8981], ["La", 0.9505, 0.4202, 0.7989], ["O", 0.0173, 0.263, 0.8129], ["O", 0.4979, 0.1769, 0.6251], ["La", 0.3395, 0.137, 0.6651], ["O", 0.5837, 0.1852, 0.9541], ["Al", 0.4995, 0.2532, 0.7476], ["O", 0.6035, 0.2175, 0.8641], ["Al", 0.5886, 0.1193, 0.5338], ["O", 0.7437, 0.2075, 0.6455], ["La", 0.7816, 0.44, 0.8942], ["La", 0.3967, 0.3445, 0.9142], ["O", 0.626, 0.6364, 0.9996], ["O", 0.03, 0.8387, 0.518], ["O", 0.568, 0.4133, 0.9357], ["O", 0.302, 0.2111, 0.5972], ["O", 0.0316, 0.4796, 0.5218], ["O", 0.1096, 0.2354, 0.5432], ["O", 0.9607, 0.3624, 0.7341], ["Al", 0.2496, 0.7037, 0.5961], ["O", 0.8902, 0.9599, 0.5716], ["O", 0.5556, 0.1279, 0.7608], ["O", 0.9771, 0.3507, 0.6473], ["O", 0.4584, 0.4362, 0.6807], ["O", 0.3887, 0.8819, 0.9126], ["Al", 0.9144, 0.7268, 0.7359], ["O", 0.0098, 0.044, 0.5075], ["O", 0.1291, 0.0097, 0.5655], ["O", 0.5196, 0.5193, 0.4998], ["Al", 0.5483, 0.0496, 0.6348], ["O", 0.1134, 0.1214, 0.9866], ["O", 0.1712, 0.7205, 0.6402], ["La", 0.0715, 0.0067, 0.9279], ["O", 0.2542, 0.8088, 0.5076], ["La", 0.3488, 0.9726, 0.5421], ["La", 0.449, 0.1114, 0.8247], ["Al", 0.1749, 0.255, 0.5878], ["La", 0.7327, 0.1278, 0.8084], ["O", 0.5948, 0.5505, 0.5751], ["O", 0.1333, 0.6935, 0.5669], ["O", 0.7759, 0.7437, 0.7418], ["La", 0.286, 0.4036, 0.7013], ["O", 0.0148, 0.7617, 0.9535], ["O", 0.7773, 0.4088, 0.8222], ["O", 0.4669, 0.3567, 0.5725], ["O", 0.7707, 0.3062, 0.9485], ["O", 0.9291, 0.5587, 0.6177], ["La", 0.0968, 0.2277, 0.7504], ["O", 0.2379, 0.7318, 0.9271], ["La", 0.9582, 0.8802, 0.8301], ["O", 0.3366, 0.1663, 0.8907], ["Al", 0.1232, 0.0278, 0.6179], ["Al", 0.1345, 0.747, 0.5208], ["O", 0.9001, 0.5727, 0.8609], ["O", 0.2546, 0.0188, 0.9396], ["La", 0.9232, 0.0195, 0.7394], ["O", 0.0709, 0.7204, 0.8393], ["O", 0.8706, 0.1147, 0.8576], ["Al", 0.4686, 0.6805, 0.6766], ["O", 0.7691, 0.2932, 0.5014], ["O", 0.9963, 0.3071, 0.9694], ["O", 0.241, 0.1057, 0.4994], ["O", 0.0984, 0.5072, 0.8269], ["O", 0.8257, 0.9464, 0.6898], ["La", 0.5817, 0.6108, 0.9325], ["O", 0.5126, 0.7871, 0.8158], ["O", 0.4972, 0.0459, 0.6834], ["O", 0.3903, 0.2452, 0.7167], ["O", 0.3511, 0.6213, 0.6595], ["La", 0.9722, 0.5074, 0.689], ["O", 0.7593, 0.3953, 0.5899], ["O", 0.4753, 0.9374, 0.5004], ["La", 0.1455, 0.6605, 0.7749], ["La", 0.5981, 0.5066, 0.7179], ["O", 0.8154, 0.9707, 0.7921], ["O", 0.096, 0.1675, 0.619], ["O", 0.6145, 0.333, 0.7448], ["O", 0.8963, 0.9226, 0.8991], ["O", 0.6827, 0.0233, 0.5434], ["O", 0.1357, 0.6418, 0.4847], ["O", 0.4472, 0.2904, 0.7943], ["O", 0.706, 0.0467, 0.9167], ["O", 0.0265, 0.0515, 0.8047], ["O", 0.2411, 0.7516, 0.7173], ["O", 0.4321, 0.4362, 0.8582], ["O", 0.4558, 0.1366, 0.5434], ["O", 0.6093, 0.9975, 0.8282], ["O", 0.1613, 0.5518, 0.7012], ["Al", 0.3557, 0.0217, 0.9029], ["Al", 0.0467, 0.238, 0.6606], ["La", 0.9575, 0.394, 0.5811], ["O", 0.5799, 0.6135, 0.6574], ["La", 0.7659, 0.6078, 0.8108], ["La", 0.8522, 0.0517, 0.6351], ["O", 0.4478, 0.7199, 0.9701], ["O", 0.6028, 0.5427, 0.7872], ["O", 0.958, 0.1555, 0.6858], ["O", 0.2226, 0.3341, 0.8775], ["Al", 0.5066, 0.0211, 0.7331], ["O", 0.4844, 0.6655, 0.7265], ["Al", 0.8978, 0.258, 0.9385], ["O", 0.2704, 0.4281, 0.9525], ["O", 0.7884, 0.7538, 0.6221], ["O", 0.244, 0.1813, 0.8152], ["La", 0.471, 0.6138, 0.8317]]}, "definitions": "The barrier for holes is the channel's valence edge less the insulator's, and that for electrons is the insulator's conduction edge less the channel's. By our own rule, the glass's valence edge passes over one filled level for every 20 anions, which in oxides usually puts it 0.2 to 0.7 eV under the highest, and with nitrogen can put it further. Its conduction edge passes over up to as many empty levels that are spread over fewer than ten atoms.", "notes_on_the_results": {"caveats": ["The channel has next to no gap in this calculation, and any that the real one has would lower the barrier for electrons."]}, "run_times": ["r²SCAN and HSE06 on the channel's crystal in our DFT code (8 atoms): 296 s on 16 vCPUs (Intel Xeon).", "melt, quench and vibrations of the glass with PET-MAD, 6 runs (100 atoms): 806 to 864 s each on 4 vCPUs (Intel Xeon).", "r²SCAN relaxation of the glass in our DFT code, 6 runs (100 atoms): 93 to 363 s each on 16 vCPUs (AMD EPYC, Intel Xeon).", "levels of the glass in our DFT code, once with HSE06 and twice with dielectric-dependent PBE0, 6 runs (100 atoms): 216 to 385 s each on 16 vCPUs (AMD EPYC).", "melt and quench of the insulator on the channel with PET-MAD, 10 runs (265 atoms): 784 to 1,376 s each on 16 vCPUs (AMD EPYC, Intel Xeon).", "r²SCAN relaxation of the stack in our DFT code, 10 runs (265 atoms): 485 to 908 s each on 16 vCPUs (AMD EPYC, Intel Xeon)."]}